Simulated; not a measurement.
{"formula": "CrFe8", "space_group": "I4/mmm", "property": "Bader charges", "method": {"name": "r²SCAN, with Bader's analysis of the density", "program": "our DFT code", "known_error": "In our tests on over 100 crystals, our DFT code's and VASP's mean charges of an element differed by 0.01 e in the median, and by about 0.3 e at most, in perchlorates, where our DFT code's match a calculation with all the electrons."}, "notes": ["Sites are numbered by element in the order of the structure's list, and are given only where an element's atoms differ by 0.05 e or more.", "A Bader charge is not an oxidation state: in a salt it's usually smaller, and in an alloy it also counts how the atoms share the space.", "Our own script averages the atoms' charges, and gives any maximum of the density on a bond between two like atoms of a non-metal or metalloid to those atoms.", "Electrons between the atoms, as in an electride, count as an atom's unless the density has a maximum there.", "The remaining notes are on the crystal's structure and ground state.", "r²SCAN puts the magnetic metals Cr, Fe and Co too low in energy beside many of their compounds, so one that has been made can seem unstable, most of all where that element is among its competing phases.", "r²SCAN can give a metal moments that are too large, or that the real one lacks, and can choose the wrong order."], "values": {"mean_charges_e": {"Cr": 0.46, "Fe": -0.06}, "charges_of_unlike_sites_e": {"Fe1": -0.11, "Fe2": -0.01}, "mean_basin_volumes_Å3": {"Cr": 11.1, "Fe": 11.8}}, "structure": {"cell": {"a": 8.553, "c": 2.891}, "sites": [["Cr", "2a", 0, 0, 0], ["Fe", "8h", 0.3317, 0.3317, 0], ["Fe", "8i", 0.3338, 0, 0]], "relaxed_in": "r²SCAN", "starting_structure": "a calculated one from the Alexandria database"}, "ground_state": {"method": "r²SCAN", "program": "our DFT code", "energy_above_hull_meV_per_atom": 20, "magnetic_order": "ferrimagnetic"}, "run_times": {"this_property": ["Our DFT code, r²SCAN single point with Bader charges (9 atoms, 768 k-points, spin-polarised): 98 s on 4 vCPUs (AMD EPYC)."]}}